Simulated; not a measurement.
{"formula": "La6ScZn2", "space_group": "C2/m", "property": "magnetic moments under pressure", "method": {"name": "r²SCAN, from cells of slightly less and more volume with the shape and atoms relaxed, at 0 K", "program": "dft", "known_error": "In our tests of r²SCAN on three strongly magnetic metals, the net moment's fall with pressure was within 12% of the measured one in two of them, but three times too small in YFe₂, and in 29 crystals whose d ln m/d ln V was 1 or more, another meta-GGA found no magnetic order in half, and typically differed by a factor of two in the rest."}, "caution": "The crystal's structure or ground state is in some doubt; see the notes after the results.", "structure": {"cell": {"a": 12.996, "b": 3.721, "c": 12.044, "beta": 108.52}, "sites": [["La", "4i", 0.0379, 0, 0.3221], ["La", "4i", 0.3079, 0, 0.3976], ["La", "4i", 0.3174, 0, 0.1227], ["Sc", "2a", 0, 0, 0], ["Zn", "4i", 0.3646, 0, 0.8328]], "relaxed_in": "r²SCAN", "starting_structure": "a calculated one from the Alexandria database"}, "values": {"log_moment_slope_with_log_volume": 5.95, "hydrostatic_bulk_modulus_GPa": 33.3}, "ground_state": {"method": "r²SCAN", "program": "dft", "energy_above_hull_meV_per_atom": 38, "magnetic_order": "ferrimagnetic", "kind_of_order_is_decided_in_this_method": false}, "notes_on_the_results": {"notes": ["With 2% less and more volume (steps of 0.02 in ln V), and the shape and atoms relaxed, in the same magnetic order, the pressure changes by +0.68 and −0.65 GPa, which is a bulk modulus of 33.3 GPa. Each 1% of volume changes a by 0.32%, b by 0.33% and c by 0.34%, and the angles too.", "The integral of the spin density's size, which is 0.22 μB per atom, changes by −12.92% when squeezed and by +10.87% when stretched, so d ln m/d ln V is 5.95. The net moment changes by −0.064 and +0.033 μB per formula unit.", "The remaining notes are on the crystal's structure and ground state.", "The magnetic order is undecided, since a rougher run with opposed spins, which are slight within the atomic spheres, ended near or below parallel spins and wasn't followed up. DFT often gives a metal weak moments that the real one lacks, so this one's may not be real."]}, "run_times": {"this_property": ["r²SCAN relaxation in a fixed cell, 7 runs (9 atoms, 400 k-points, spin-polarised): from 1.9 min (3 steps) to 5.5 min (4 steps) on 16 vCPUs, summing to 27 min."]}}